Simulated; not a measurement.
{"formula": "NdNi2Sb2", "space_group": "I4/mmm", "property": "orbital make-up of the electronic states", "method": {"name": "r²SCAN, with Löwdin's projections of the states", "program": "our DFT code", "known_error": "In our tests on 61 crystals, our DFT code and VASP agreed within 0.05 eV on a centre and 1 point on a share nine times in ten, but another choice of orbitals often changes a share by 10 to 60% of itself, and typically moves a centre by 0.1 eV, or by 0.3 for an early metal's d and 0.7 for a metal's p."}, "notes": ["Our DFT code projects the states on free atoms' orbitals, made orthogonal by Löwdin's method, and our own script averages over energy, so counts and shares are approximate.", "A shell's centre is the mean energy of the middle 80% of its filled states, over all its element's atoms, and its marks are the means around their 10% and 90% points. Its count includes its share of the bonds, so a formally empty shell has one too.", "Energies are from the Fermi level, and states are counted down to −12 eV, or −17 for Nd 5d, Sb 5s and Sb 5p. A shell may have gaps between its marks, so its centre is a mean and needn't be a level. Weight in a distant band can pull a mark far out, and the centre too.", "Densities of states are of both spins, and are converged to about 5%, except beside narrow peaks and in dips. Those at the Fermi level are averaged over about 0.1 eV, so beside a steep edge they take in its tail.", "The rest of the states lies in shells that aren't named, such as most elements' outer s, or in no orbital, as between the atoms. Most metals' empty p shells aren't projected on, so their neighbours' counts and shares take in part of that weight.", "The d shell of Nd is wide enough to take in part of the neighbours' states, so its weight in the filled states and at the Fermi level can be too high.", "These states are calculated without spin–orbit coupling, which would split Sb 5p.", "The remaining notes are on the crystal's structure and ground state.", "A real form can lie above another if it is made at high pressure or temperature. DFT can also misrank two forms, as r²SCAN puts rutile above anatase, and hcp Co above bcc.", "Nd is calculated as trivalent, with its 4f electrons held in the core, so their moment and levels are left out. Its PAW file is pslibrary's, regenerated with an added f projector that was set by agreement with VASP.", "The ground state's values with spin–orbit coupling are our DFT code's without it, plus the changes that VASP finds in r²SCAN, since our DFT code can't add it with our PAW files that hold 4f electrons in the core."], "caution": "The crystal's structure or ground state is in some doubt; see the notes after the results.", "values": {"filled_shells": {"Nd 5d": {"electrons_per_atom": 2.4, "centre_eV": -2.6, "lower_mark_eV": null, "upper_mark_eV": -0.4}, "Ni 3d": {"electrons_per_atom": 9.0, "centre_eV": -1.97, "lower_mark_eV": -3.5, "upper_mark_eV": -0.8}, "Sb 5s": {"electrons_per_atom": 1.6, "centre_eV": -10.56, "lower_mark_eV": -11.8, "upper_mark_eV": -6.4}, "Sb 5p": {"electrons_per_atom": 3.6, "centre_eV": -4.19, "lower_mark_eV": -6.3, "upper_mark_eV": -1.7}}, "states_at_the_fermi_level_per_eV_per_atom": 0.35, "mean_states_per_eV_per_atom_in_ranges_from_the_fermi_level": {"−1.5 to 0 eV": 0.83, "−0.3 to 0 eV": 0.43, "0 to 0.3 eV": 0.29, "0 to 1.5 eV": 0.37}, "shares_at_the_fermi_level_percent": {"Ni 3d": 43, "Nd 5d": 26, "Sb 5p": 22, "Sb 5s": 2, "the rest": 7}, "states_at_the_fermi_level_per_eV_per_atom_of_its_element": {"Nd 5d": 0.45, "Ni 3d": 0.37, "Sb 5s": 0.02, "Sb 5p": 0.19}}, "structure": {"cell": {"a": 4.341, "c": 10.64}, "sites": [["Nd", "2a", 0, 0, 0], ["Ni", "4d", 0, 0.5, 0.25], ["Sb", "4e", 0, 0, 0.3637]], "relaxed_in": "r²SCAN", "starting_structure": "a calculated one from the Materials Project"}, "ground_state": {"method": "r²SCAN", "program": "our DFT code", "energy_above_hull_meV_per_atom": 43, "magnetic_order_without_4f_moments": "none"}, "notes_on_the_results": {"notes": ["Part of Nd 5d lies far down, among the s bands, which pull its lower mark down to −8.0 eV, so that isn't given as a value.", "Within 1.5 eV of the Fermi level the density of states, per eV and atom and averaged over about 0.1 eV, is highest (1.79) at −0.90 eV. It stays above half of that from −1.08 to −0.63 eV. Within 1.5 eV of the Fermi level it is lowest (0.21) at +0.35 eV.", "The remaining notes are on the crystal's structure and ground state.", "The crystal lies 43 meV per atom above another structure of this formula, one from the Materials Project in space group P4/nmm."]}, "run_times": {"this_property": ["Our DFT code, r²SCAN single point with density of states (5 atoms, 9×9×9 k-mesh, 16×16×16 k-mesh for the density of states): 37 s on 4 vCPUs (AMD EPYC)."]}}